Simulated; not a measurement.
{"formula": "Na2SnSiO4(CO3)", "space_group": "P2_1/m", "property": "Mössbauer parameters", "of": {"nucleus": "119Sn"}, "method": {"name": "r²SCAN", "program": "dft", "known_error": "In our tests its isomer shifts missed 27 measured ones by 0.12 mm/s on average, and its splittings were typically a quarter off, and too large for tin(II)."}, "notes": ["The parameters are for atoms at rest. Velocities are for the γ ray of 23.87 keV. The splitting has the sign of eQVzz, for the excited level's tabulated quadrupole moment Q of −132 mb (Stone, IAEA, INDC(NDS)-0833, 2021).", "The isomer shift is against CaSnO₃ or SnO₂, from the density at the nucleus by a straight line that is fitted to the measured shifts of 27 sites. How well it ranks similar crystals hasn't been tested.", "Spin–orbit coupling is left out, which can move the gradients at and beside Sn. In our tests it moved some heavy elements' by next to nothing, and Bi's in Bi₂Se₃ by over half.", "The remaining notes are on the crystal's structure and ground state.", "The gap in r²SCAN is typically 20 to 30% too narrow, by our tests."], "structure": {"cell": {"a": 5.246, "b": 6.63, "c": 9.069, "beta": 91.2}, "sites": [["Na", "4f", 0.2392, 0.0081, 0.2757], ["Sn", "2e", 0.2068, 0.25, 0.8597], ["Si", "2e", 0.7121, 0.25, 0.0753], ["C", "2e", 0.2754, 0.25, 0.5776], ["O", "2e", 0.049, 0.25, 0.6336], ["O", "2e", 0.3188, 0.25, 0.4437], ["O", "2e", 0.3987, 0.25, 0.0549], ["O", "2e", 0.4617, 0.25, 0.6789], ["O", "2e", 0.8333, 0.25, 0.9109], ["O", "4f", 0.1957, 0.5527, 0.8332]], "relaxed_in": "r²SCAN", "starting_structure": "a calculated one from the Materials Project"}, "values": {"sites": {"Sn": {"isomer_shift_mm_per_s": 0.06, "quadrupole_splitting_mm_per_s": 0.53, "Vzz_1e21_V_per_m2": -6.32, "asymmetry": 0.21, "Vzz_axis": "along b (towards a neighbouring O)"}}}, "ground_state": {"method": "r²SCAN", "program": "dft", "energy_above_hull_meV_per_atom": 26, "magnetic_order": "none"}, "notes_on_the_results": {"notes": ["By Löwdin's projections, Sn's valence shell holds 0.80 s and 1.42 p electrons, of which the p orbital along the axis of Vzz holds 0.49 electrons, and the two across it 0.47 each on average. These counts move charge from anions to cations, so they compare only between sites with like neighbours, and to about 0.03 electron. In our tests an imbalance of under 0.2 electron followed the gradient poorly. In a few test crystals an s electron was worth about +3.6 mm/s of shift, and a p electron −0.4."]}, "run_times": {"this_property": ["r²SCAN single point with electric field gradients (24 atoms, 120 k-points): 11 s on 16 vCPUs (AMD EPYC).", "r²SCAN single point (24 atoms, 120 k-points): 17 s on 16 vCPUs (AMD EPYC).", "Together these used 7.5 vCPU-minutes."]}}